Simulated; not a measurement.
{"formula": "Sr6CaHf(BO3)6", "space_group": "R-3", "property": "point defect", "of": {"defect": "Al on Hf's site"}, "method": {"name": "r²SCAN supercell at one k-point, searched from several starting structures in PBEsol, relaxed in VASP, given its energies by single points in our DFT code, corrected for its size, and set against HSE06's band edges", "program": "VASP 6.6.1 for the supercells' structures, with our DFT code for their energies, our DFT code for the band edges and the permittivity, and pydefect 0.10.1 for the correction", "known_error": "Twenty-four acceptors' levels were 0.26 eV from measured ones on average, and mostly too deep, and localised holes were up to 0.8 eV too deep; formation energies were 0.5 eV off for Schottky and Frenkel pairs, nearly all in halides, and a like calculation of neutral oxygen vacancies was 0.8 eV off. All those tests but the oxygen vacancies' had VASP's energies for the supercells, and not our DFT code's. The cells weren't relaxed again in our DFT code, which would usually change the energies only slightly. A capture's relaxation and emission peak are more sensitive to that."}, "notes": ["Charges from +1 to −1 were calculated, in a supercell of 128 atoms whose images lie 12.3 Å apart. There, at one mean-value k-point, away from Γ, VASP relaxed eight defect structures with PBEsol, and then, with r²SCAN, the best at each charge that the defect held. A relaxation stops, often at its first step in the second functional, once it is predicted to gain under 4 meV more in the first or 8 meV in the second, and that gain is counted. One that runs out of steps may have up to 50 meV left. The size correction (after Kumagai and Oba) uses a static permittivity of 11.5 to 11.7 by axis.", "The remaining notes are on the crystal's structure and ground state.", "The gap in r²SCAN is typically 20 to 30% too narrow, by our tests."], "caution": "Some of these results are doubtful; see the notes after them.", "values": {"host_band_gap_eV": 6.46, "stable_charges": [0, -1], "further_charges_may_be_stable": true, "transition_levels": [{"charges": "0/-1", "above_valence_band_eV": 1.55, "below_conduction_band_eV": 4.91, "kind": "hole localised at the defect"}], "formation_energy_with_fermi_level_at_valence_band_top_eV": {"0": 0.5, "-1": 2.05}, "formation_energy_with_fermi_level_in_mid_gap_eV": -1.18, "growth_for_these_energies": {"favours_the_defect": "most", "chemical_potentials_from_elements_at_0_K_eV": {"Al": -6.64, "Hf": -9.45}, "in_equilibrium_with": ["O₂ gas at 1000 K and 1 bar", "solid Sr₃(BO₃)₂ from the Materials Project", "solid SrCaB₂O₅ (structure by analogy)", "solid SrAl₁₂O₁₉ from the Materials Project", "solid SrAlB₃O₇ (structure by analogy)"]}, "unpaired_electrons": {"0": 1, "-1": 0}, "capture_of_a_carrier": {"charge_before": 0, "captures": "electron", "zero_phonon_line_eV": 4.91, "relaxation_energy_eV": 1.41, "mean_phonon_energy_meV": 79, "huang_rhys_factor": 17.8, "classical_barrier_to_nonradiative_capture_eV": 2.17, "emission_peak_if_radiative_eV": 3.5, "emission_width_at_300_K_eV": 0.83}}, "structure": {"cell": {"a": 12.291, "c": 9.325}, "sites": [["Sr", "18f", 0.0362, 0.4666, 0.3128], ["Ca", "3a", 0, 0, 0], ["Hf", "3b", 0, 0, 0.5], ["B", "18f", 0.0597, 0.1961, 0.2376], ["O", "18f", 0.0068, 0.2641, 0.1906], ["O", "18f", 0.0345, 0.8669, 0.1538], ["O", "18f", 0.0437, 0.1587, 0.3825]], "relaxed_in": "r²SCAN", "starting_structure": "a calculated one from the Materials Cloud three-dimensional crystals database, as copied in the data set Massive Atomic Diversity"}, "ground_state": {"method": "r²SCAN", "program": "our DFT code", "energy_above_hull_meV_per_atom": 0, "magnetic_order": "none"}, "notes_on_the_results": {"notes": ["Aligned by the mean electrostatic potential, HSE06's valence-band top lies 0.84 eV below r²SCAN's, and its conduction-band bottom 0.32 eV above r²SCAN's, whose gap is 5.30 eV with the supercell's settings. These values leave out spin–orbit coupling, which narrows the ground state's gap by 0.03 eV. Unless it is said below, a deep level stays put while those edges move, so its depth changes by that edge's shift.", "The formation energies and levels are from single points in our DFT code with r²SCAN, at the same k-point, on the structures that VASP relaxed: the perfect cell's and the defect's at charges of 0 and −1, and also as the trapped hole distorts it. The elements' energies are our DFT code's too, as the chemical potentials are. The structures, the spins, the orbitals that decide which states count and the relaxation that follows a capture are VASP's. So are r²SCAN's own gap and band edges above, and the energy by which the perfect crystal traps a carrier, which therefore compares only roughly with the energies here.", "At the level (0/−1) the hole is localised on a pair of O that were 2.40 Å apart. Its energy is taken from the orbital that it empties, in the distorted cell with that orbital filled, since r²SCAN would spread it out, and moves with the valence-band top from r²SCAN to HSE06. It isn't known whether the defect can turn positive, since no starting structure put a second hole into the first one's distortion.", "At a charge of −1, it has 6 O at 1.93 Å, where Hf had 6 O at 2.06 Å. At a charge of 0 the defect has the localised hole. It is shared by two O, which close from 2.40 to 2.20 Å and hold 48% and 43% of its orbital.", "At a charge of 0 the defect can capture an electron from the conduction-band bottom, which frees 4.91 eV. The atoms then move, by 3.3 amu^½ Å in mass-weighted distance, and give 1.41 eV to phonons, so the emission peaks at 3.50 eV. Of that relaxation, 0.37 eV is the correction for the cell's size, mostly for the ions' polarisation beyond it. The motion and its forces are only those within the cell. By the forces that set off that motion, the phonons' mean energy is 79 meV, and so the Huang–Rhys factor is 18. That makes the band 0.79 eV wide at half its height in the cold, and 0.83 eV at 300 K. The two states' parabolas cross 2.2 eV up, which is the classical barrier to capture without light. Any error in HSE06's gap passes into these energies. Stiff modes rule the phonons' mean energy, so the Huang–Rhys factor is a lower bound. The electron is taken from its band's edge, though by this method it first traps itself in this crystal, by 1.00 eV, which would lower the zero-phonon line by as much. In our tests in GaN, this method's emission peaks were 0.15 to 0.9 eV too low.", "By this method a hole also traps itself in the perfect crystal, by 1.06 eV, so no more than the rest of its depth binds it to the defect.", "O₂ is taken as no richer than at 1000 K and 1 bar, and all else is at 0 K. With the Fermi level less than 4.41 eV below the conduction-band bottom its energy is below zero, so it would form until it had pushed the Fermi level back.", "Only the nearest neighbours are listed, so longer bonds may be left out. HSE06 often makes so wide a gap too narrow, by a few tenths of an eV or, in the widest, by over 2 eV, so levels may lie further from one edge or both than is given, and one just inside the true gap may be missed. The edges' error also passes into the formation energies of charged states, and of those with a shallow or localised carrier."]}, "run_times": {"this_property": ["Our DFT code, HSE06 single point with band energies (32 atoms, 3×3×3 k-mesh, bands at 1 k-point): 1.8 min on 16 vCPUs (AMD EPYC).", "Our DFT code, r²SCAN single point with band energies (32 atoms, 54 k-points, bands at 4 k-points): 8 s on 16 vCPUs (AMD EPYC).", "Our DFT code, r²SCAN DFPT Γ-point phonons, permittivity and Born charges with their ground state (32 atoms, 3×3×3 k-mesh, further k-points of its own for the field's response): 65 s on 16 vCPUs (AMD EPYC).", "pydefect, finite-size charge corrections, 13 runs: 2 to 6 s each on 4 vCPUs, summing to 36 s.", "Our DFT code, r²SCAN single point, 4 runs (128 atoms, 1 k-point): from 2.0 min to 4.4 min (spin-polarised) on 4 vCPUs (Intel Xeon), summing to 11 min.", "Our DFT code, r²SCAN single point with band energies (32 atoms, 54 k-points, bands at 14 k-points): 51 s on 4 vCPUs (Intel Xeon).", "Its runs, timed or not, include those on the perfect crystal, and any on an element, but not those behind its hull of competing phases."]}}